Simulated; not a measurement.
{"formula": "CsTiON", "space_group": "Pca2_1", "property": "electric field gradients and quadrupole couplings", "method": {"name": "r²SCAN", "program": "dft", "known_error": "In our tests on 74 crystals, 83 quadrupole couplings of various elements lay typically 10% from the measured ones, and within 25% four times in five, though small ones can be far off."}, "notes": ["The gradients are for atoms at rest. Vzz is the tensor's principal value of largest size. A coupling is the size of eQVzz/h, for the isotope's tabulated quadrupole moment Q (Stone, IAEA, INDC(NDS)-0833, 2021).", "The remaining notes are on the crystal's structure and ground state.", "The gap in r²SCAN is typically 20 to 30% too narrow, by our tests."], "caution": "Some of these results are doubtful; see the notes after them.", "values": {"sites": {"Cs": {"Vzz_1e21_V_per_m2": 4.96, "asymmetry": 0.61, "isotope": "133Cs", "quadrupole_coupling_size_MHz": 0.411, "highest_NQR_line_MHz": 0.085}, "Ti": {"Vzz_1e21_V_per_m2": 2.99, "asymmetry": 0.67, "isotope": "49Ti", "quadrupole_coupling_size_MHz": 17.8, "highest_NQR_line_MHz": 3.64}, "O": {"Vzz_1e21_V_per_m2": -0.68, "asymmetry": 0.97, "isotope": "17O", "quadrupole_coupling_size_MHz": 0.422, "highest_NQR_line_MHz": 0.112}, "N": {"Vzz_1e21_V_per_m2": 0.91, "asymmetry": 0.44, "Vzz_axis": "at 82° to its shortest bond (to Ti)", "isotope": "14N", "quadrupole_coupling_size_MHz": 0.45, "highest_NQR_line_MHz": 0.387}}}, "structure": {"cell": {"a": 6.145, "b": 8.834, "c": 5.65}, "sites": [["Cs", "4a", 0.0449, 0.1504, 0], ["Ti", "4a", 0.0959, 0.5788, 0.0151], ["O", "4a", 0.0562, 0.776, 0.9996], ["N", "4a", 0.1387, 0.5251, 0.3478]], "relaxed_in": "r²SCAN", "starting_structure": "a calculated one from the Open Quantum Materials Database"}, "ground_state": {"method": "r²SCAN", "program": "dft", "energy_above_hull_meV_per_atom": 11, "magnetic_order": "none"}, "notes_on_the_results": {"notes": ["By Löwdin's projections, N's p orbital along the axis of Vzz holds 1.44 electrons, and the two across it 1.41 each on average. These counts move charge from anions to cations, so they compare only between sites with like neighbours, and to about 0.03 electron. In our tests an imbalance of under 0.2 electron followed the gradient poorly.", "Where the asymmetry is near 1, Vzz's sign and axis say little."]}, "run_times": {"this_property": ["r²SCAN single point with electric field gradients (16 atoms, 120 k-points): 40 s on 4 vCPUs (Intel Xeon).", "r²SCAN single point (16 atoms, 120 k-points): 73 s on 4 vCPUs (Intel Xeon).", "Together these used 7.5 vCPU-minutes."]}}